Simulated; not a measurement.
{"formula": "CsSbBrF3", "space_group": "P-1", "property": "elastic stiffness", "method": {"name": "r²SCAN, from the stresses under strains of about 1% with the atoms relaxed, at 0 K", "program": "dft", "known_error": "In our tests of r²SCAN on semiconductors and insulators without moments, the bulk modulus was typically 6% from the measured one (167 crystals), and the shear modulus 4%, mostly too high (57)."}, "notes": ["The constants are the independent ones, in Voigt's notation, with x along a and y in the plane of a and b.", "The first three moduli are a polycrystal's, as Hill's means of Reuss's and Voigt's bounds, and they give the sound speeds and the Debye temperature. The hydrostatic bulk modulus is a single crystal's, in the limit of zero pressure. The minimum conductivity is Cahill's estimate of what vibrations alone would carry in the same solid fully disordered, at high temperature, and isn't the crystal's.", "An elastically stable crystal can still have unstable vibrations.", "The values leave out spin–orbit coupling.", "The remaining notes are on the crystal's structure and ground state.", "The gap of a halide in r²SCAN is typically 25 to 35% too narrow, by our tests."], "values": {"bulk_modulus_GPa": 15.3, "shear_modulus_GPa": 7.0, "young_modulus_GPa": 18.2, "poisson_ratio": 0.3, "elastically_stable": true, "elastic_constants_GPa": {"C11": 21.3, "C12": 9.9, "C13": 11.3, "C22": 23.5, "C23": 11.6, "C33": 31.7, "C44": 6.0, "C55": 8.0, "C66": 8.1, "C14": 1.0, "C15": -2.8, "C16": -0.1, "C24": 0.3, "C25": -0.5, "C26": 0.3, "C34": -1.8, "C35": -0.8, "C36": -1.0, "C45": 0.1, "C46": -1.2, "C56": 1.2}, "density_g_per_cm3": 4.35, "hydrostatic_bulk_modulus_GPa": 14.9, "bulk_modulus_bounds_GPa": [14.9, 15.8], "shear_modulus_bounds_GPa": [6.6, 7.3], "universal_anisotropy_index": 0.61, "bulk_over_shear_modulus": 2.2, "young_moduli_along_x_y_z_GPa": [14.4, 17.2, 22.3], "linear_compressibilities_along_x_y_z_per_TPa": [31.7, 23.8, 11.6], "longitudinal_sound_speed_km_per_s": 2.38, "transverse_sound_speed_km_per_s": 1.27, "mean_sound_speed_km_per_s": 1.42, "debye_temperature_K": 144, "minimum_lattice_thermal_conductivity_W_per_m_K": 0.32}, "structure": {"cell": {"a": 4.614, "b": 8.044, "c": 9.257, "alpha": 111.65, "beta": 99.09, "gamma": 103.37}, "sites": [["Cs", "2i", 0.0094, 0.1801, 0.3453], ["Sb", "2i", 0.3217, 0.6484, 0.203], ["Br", "2i", 0.4441, 0.268, 0.0631], ["F", "2i", 0.2302, 0.2774, 0.7118], ["F", "2i", 0.3097, 0.6164, 0.4043], ["F", "2i", 0.3895, 0.9197, 0.3184]], "relaxed_in": "r²SCAN", "starting_structure": "a calculated one from the Open Quantum Materials Database"}, "ground_state": {"method": "r²SCAN", "program": "dft", "energy_above_hull_meV_per_atom": 0, "magnetic_order": "none"}, "run_times": {"this_property": ["r²SCAN relaxation in a fixed cell for the elastic constants, 13 runs (12 atoms, 72 k-points): from 12 s (3 steps) to 23 s (5 steps) on 16 vCPUs (Intel Xeon), summing to 4.2 min."]}}